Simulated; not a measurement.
{"formula": "CeU2O6", "space_group": "Immm", "property": "magnetic ground state among collinear orders", "method": {"name": "r²SCAN+U (U = 1 eV on Ce and 1 eV on uranium)", "program": "dft", "known_error": "On oxides and halides of Ce and uranium we have tested it on only two measured magnets, which are too few to give its error."}, "notes": ["The moments are spins alone, and a site's is that within a sphere whose radius is about 0.4 of its atom's shortest bond.", "A label such as O1 counts that element's sites, in the structure's order.", "The values with spin–orbit coupling rest on a further run, with no atom moved and the spins started along c. All the others leave it out. A small change in an actinide's spin doesn't show that the coupling matters little.", "The polarisation is averaged over about 0.1 eV.", "The moments on uranium are the spins alone, without the orbital moment, which opposes the spin and is usually as large or larger. The real moments on uranium, and their order, may be quite different, or they may vanish.", "The moment on Ce is the spin alone, without the orbital moment, which opposes the spin and is usually larger."], "caution": "Some of these results are doubtful; see the notes after them.", "values": {"magnetic_order": "ferromagnetic", "kind_of_order_is_decided_in_this_method": true, "net_moment_μB_per_formula_unit": 4.0, "magnetisation_T": 0.38, "site_moments_μB": {"Ce": 0.43, "U": 1.56, "O1": -0.04, "O2": -0.03}, "spin_polarisation_at_fermi_level_percent": 100, "whole_band_gap_of_the_insulating_spin_eV": 3.59, "with_spin_orbit": {"sizes_of_spin_moments_μB": {"Ce": 0.46, "U": 1.44}, "net_spin_moment_μB_per_formula_unit": 3.78}, "without_it_on_the_same_k_points": {"sizes_of_spin_moments_μB": {"Ce": 0.44, "U": 1.56}, "net_spin_moment_μB_per_formula_unit": 4.0}, "list_of_orders": [{"order": "parallel spins", "energy_meV_per_magnetic_atom": 0}, {"order": "spins opposed in all of the U–U pairs at 3.82 Å, half at 3.85 Å, all at 3.88 Å and none at 3.92 Å", "energy_meV_per_magnetic_atom": 6.7}, {"order": "spins opposed in all of the U–U pairs at 3.82 Å, half at 3.85 Å, none at 3.88 Å and all at 3.92 Å", "energy_meV_per_magnetic_atom": 14.8}, {"order": "spins opposed in none of the U–U pairs at 3.82 Å, none at 3.85 Å, all at 3.88 Å and all at 3.92 Å", "energy_meV_per_magnetic_atom": 16.4}]}, "structure": {"cell": {"a": 3.875, "b": 5.459, "c": 11.572}, "sites": [["Ce", "2a", 0, 0, 0], ["U", "4i", 0, 0, 0.3339], ["O", "4h", 0, 0.2441, 0.5], ["O", "8l", 0, 0.2534, 0.1691]], "relaxed_in": "r²SCAN+U (U = 1 eV on Ce and 1 eV on uranium)", "starting_structure": "a calculated one from the Alexandria database"}, "ground_state": {"method": "r²SCAN+U", "program": "dft", "energy_above_hull_meV_per_atom": 13}, "notes_on_the_results": {"notes": ["By their coarse meshes of k-points, the list's energies can be several meV off.", "This is the lowest state found from 23 collinear starts. The list's distances and energies, per U, are from rougher runs with fewer k-points, on the structure relaxed from parallel spins. With the two compared states relaxed and with the full k-points, the best other state lies 6.4 meV per U higher. The list leaves out further states, from +21 up.", "An order of the f orbitals strains the crystal by up to 1.5% and shifts atoms by up to 0.04 Å, which is averaged out in the structure that is given. Before that averaging, U has 8 O at 2.30 to 2.42 Å.", "The electrons with a U may settle in several states, and this is the lowest that a search found in this cell. The orbitals with a U have less symmetry than the starting structure, and the atoms were free to follow. An order of f orbitals can distort a crystal far more here than it really does.", "It is a half-metal, with its gap in the minority spin.", "The crystal comes out as a metal with its U, which suits insulators: a U favours moments, and an order of charges or orbitals that would open a gap can be missed.", "Spin–orbit coupling takes the ground state's density of states at the Fermi level from 0.24 to 0.34 per eV per atom."]}}